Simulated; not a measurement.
{"formula": "AgCoPuCl6", "space_group": "P-31c", "property": "magnetic ground state among collinear orders", "method": {"name": "r²SCAN+U (U = 2.3 eV on Co and 1 eV on Pu)", "program": "dft", "known_error": "On oxides and halides with a U in our tests, it told rightly whether a magnet has a net moment or is an antiferromagnet in 158 of 184, missed measured ordered moments by 0.3 μB on average, and gave an order to 10 of 11 that really have none."}, "notes": ["The moments are spins alone, and a site's is that within a sphere whose radius is about 0.4 of its atom's shortest bond.", "The values with spin–orbit coupling rest on a further run, with no atom moved and the spins started along c. All the others leave it out. A small change in an actinide's spin doesn't show that the coupling matters little.", "The moments on plutonium are the spins alone, without the orbital moment, which opposes the spin and is usually as large or larger. The real moments on plutonium, and their order, may be quite different, or they may vanish. With five 5f electrons plutonium's real moment is about 1 μB at most, and with six it is zero, so a larger spin here doesn't mean a larger real moment.", "In our tests on five chlorides and bromides, the gap in r²SCAN with a U was up to 1.5 eV too narrow.", "With spin–orbit coupling a gap in r²SCAN+U is usually too narrow, so it needn't be nearer the real one than the gap without."], "caution": "Some of these results are doubtful; see the notes after them.", "structure": {"cell": {"a": 6.662, "c": 11.829}, "sites": [["Ag", "2b", 0, 0, 0], ["Co", "2c", "1/3", "2/3", 0.25], ["Pu", "2d", "2/3", "1/3", 0.25], ["Cl", "12i", 0.0307, 0.3619, 0.1299]], "relaxed_in": "r²SCAN+U (U = 2.3 eV on Co and 1 eV on Pu)", "starting_structure": "a calculated one from the Alexandria database"}, "values": {"magnetic_order": "antiferromagnetic", "kind_of_order_is_decided_in_this_method": true, "net_moment_μB_per_formula_unit": 0.0, "site_moments_μB": {"Co": [2.68, -2.68], "Pu": [4.72, -4.72], "Cl": [0.05, -0.05]}, "with_spin_orbit": {"sizes_of_spin_moments_μB": {"Co": 2.67, "Pu": 4.56}}, "without_it_on_the_same_k_points": {"sizes_of_spin_moments_μB": {"Co": 2.68, "Pu": 4.72}}, "list_of_orders": [{"order": "the ground state's order (spins opposed in all of the Co–Pu pairs at 3.83 Å, all at 3.86 Å and none at 5.91 Å)", "energy_meV_per_magnetic_atom": -5.6}, {"order": "spins opposed in all of the Co–Pu pairs at 3.83 Å, all at 3.86 Å and half at 5.91 Å", "energy_meV_per_magnetic_atom": -5.3}, {"order": "Co opposed to Pu (spins opposed in all of the Co–Pu pairs at 3.83 Å, all at 3.86 Å and all at 5.91 Å)", "energy_meV_per_magnetic_atom": -5.0}, {"order": "spins opposed in all of the Co–Pu pairs at 3.83 Å, half at 3.86 Å and none at 5.91 Å", "energy_meV_per_magnetic_atom": -4.2}, {"order": "parallel spins", "energy_meV_per_magnetic_atom": 0}]}, "ground_state": {"method": "r²SCAN+U", "program": "dft", "energy_above_hull_meV_per_atom": 47}, "notes_on_the_results": {"notes": ["By their coarse meshes of k-points, the list's energies can be several meV off.", "Spins are opposed in all of the Co–Pu pairs at 3.85 Å. The spins form alternating (100) layers, 1.9 to 3.8 Å apart.", "This is the lowest state found from 22 collinear starts. The list's distances and energies, per Co or Pu atom, are from rougher runs with fewer k-points, on the structure relaxed from parallel spins. With the two compared states relaxed and with the full k-points, this state lies 5.8 meV per Co or Pu atom below parallel spins. The list leaves out further states, from −4.1 up.", "An order of the f orbitals strains the crystal by up to 0.5% and shifts atoms by up to 0.01 Å, which is averaged out in the structure that is given.", "The electrons with a U may settle in several states, and this is the lowest that a search found in this cell. The orbitals with a U have less symmetry than the starting structure, and the atoms were free to follow."]}}